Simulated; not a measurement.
{"formula": "Rb2KInH6", "space_group": "Fm-3m", "property": "band gap", "method": {"name": "HSE06, without phonons or spin–orbit coupling, but for the values that name the coupling", "program": "dft", "known_error": "In our tests on 150 semiconductors to which it gave 1 to 4 eV, HSE06 missed the measured gap by 0.3 eV on average, and was up to about 1 eV too narrow in ionic ones."}, "values": {"band_gap_eV": 2.93, "gap_type": "indirect", "valence_top_at": "X", "conduction_bottom_at": "Γ", "least_direct_gap_eV": 3.26, "least_direct_gap_at": "Γ", "band_gap_with_spin_orbit_eV": 2.93}, "structure": {"cell": {"a": 8.975}, "sites": [["Rb", "8c", 0.25, 0.25, 0.25], ["K", "4a", 0, 0, 0], ["In", "4b", 0.5, 0.5, 0.5], ["H", "24e", 0.2824, 0, 0]], "relaxed_in": "r²SCAN", "starting_structure": "a calculated one from the Alexandria database"}, "ground_state": {"method": "r²SCAN", "program": "dft", "energy_above_hull_meV_per_atom": 28, "band_gap_eV": 2.43, "magnetic_order": "none"}, "notes_on_the_results": {"notes": ["Spin–orbit coupling doesn't change the gap in r²SCAN on this structure, and so is taken not to change HSE06's."]}, "run_times": {"this_property": ["HSE06 single point with band energies (10 atoms, 4×4×4 k-mesh, bands at 1 k-point): 10 s on 16 vCPUs (Intel Xeon).", "r²SCAN+SOC single point with band energies (10 atoms, 4×4×4 k-mesh, with a search for the band edges over many further k-points): 9 s on 16 vCPUs (Intel Xeon).", "Together these used 5.1 vCPU-minutes.", "Of these, the runs added for a study of the band edges with spin–orbit coupling (methods run: r²SCAN+SOC) used 2.4 vCPU-minutes.", "A calculation may also rest on runs that weren't added for it."]}}